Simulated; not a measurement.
{"film": "amorphous Hf₂Si₂O₅N₂", "guest": "In", "method": "Plane-wave PAW DFT in our DFT code, at Γ, in fixed periodic cells with one added atom of the guest. Many starts were proposed by a learned potential, and r²SCAN found every structure here, with a cutoff of 330 eV, coarse grids and a held total spin. Energies are single points at those structures, with a free spin and the program's search for lower electronic states, in r²SCAN, r²SCAN+rVV10 and PBEsol at 570 eV, and in HSE06 and DD-PBE0 at 510 eV. (The cutoffs are smooth, and the program's warnings quote their upper ends, 10% higher.) Another method may prefer another site, spin or path than r²SCAN's. DD-PBE0 is PBE0 with 1/ε∞ of exact exchange, here 0.27. A full shell with a wide gap was tested for a magnetic state only in r²SCAN. There is no spin–orbit coupling, and no thermal or zero-point term. A cell's highest filled and lowest empty Kohn–Sham levels are given where they lie at the guest, shifted for its images, which can put them outside the gap.", "cells": "The film is modelled by 6 periodic cells, with no surface, which were chosen from 12 for a low energy, a wide gap and few dangling bonds. First the learned potential PET-MAD-S 1.6 quenched them from the melt at a median rate of about 70 K/ps, with springs to keep hot anions from pairing. r²SCAN, in an earlier build of our DFT code, then aged each by keeping whichever of over 100 local disturbances lowered it, and r²SCAN+rVV10 relaxed it to zero stress. This record uses 2 of them.", "check_against_measurements": "We found no measured energy of solution or charge level to check these against. Ten ions' bonds in silica, two silicate glasses and As₂Se₃ were a mean of 3.7% from those in X-ray absorption, and mostly too long, which missed our mark of 3%. The measured ions have compensating charges nearby, which these lack, and six are in a glass of another composition.", "known_errors": "Cells scatter by a median 0.14 eV, and in 10 trials another seed's first search moved the stablest energy by a mean of 0.15 eV (each about 6% of a typical one), and at worst by 0.65 eV. In cells four times as large, 9 energies at charge +1 moved by a mean of 0.02 eV (about 1%), 16 at +2 by 0.10 eV (2%), and 10 at higher charges by 0.25 eV (5%), and at worst by 0.53 eV. About a tenth of charged sites have a potential that is centred away from the guest, and can be further off. VASP's r²SCAN, at the same structures, differed from 21 energies of solution by a mean of 0.04 eV (1.5%). A search twice as hard found a site over 0.1 eV lower for 16 of 81 charges, and ended that much higher for 3. Real films have rarer and deeper sites, and other defects, than a few small cells do, and their density may differ.", "film_alone": {"atoms_in_a_cell": {"Hf": 20, "N": 20, "O": 50, "Si": 20}, "density_g_per_cm3": 6.31, "r²SCAN_permittivity_at_Γ_as_a_median_of_three_cells": {"static": 11.9, "optical": 3.76}, "gap_at_Γ_eV": {"r²SCAN": 3.48, "r²SCAN+rVV10": 3.44, "PBEsol": 3.03, "HSE06": 4.38, "DD-PBE0": 5.3}}, "definitions": "An energy of solution is that of moving one atom from its own crystal (tetragonal In, relaxed in each semilocal method on a dense mesh), or from the vacuum, to the lowest site found in a cell. Any electrons go to or from the middle of that method's gap. A real contact sets another Fermi level, and each eV higher adds the charge × 1 eV, so a negative energy needn't mean that the metal dissolves. A charge is the whole cell's, and needn't be the guest's oxidation state. Its images are corrected by Kumagai and Oba's scheme. Charges from 0 to +3 were tried. A learned potential relaxed over 100 starts in a cell, in its voids and its bonds, and at each charge r²SCAN relaxed the lowest few and some others. The guest replaces no atom, so a slow reaction with the film could end lower. A charge has values only if r²SCAN leaves no loose electron, hole or spin in the film in at least half of the cells, though the film's own bonds may take up or give a pair of electrons. A level under 0 or over the gap lies in a band. Two of the film's atoms count as bonded up to 0.33 Å over their covalent radii's sum, unless both are Si, Ge, B or P and they share two or more N, O or C neighbours. A bond is listed as broken or made only if their distance also changes by over 0.5 Å, and a metal's contacts with metals, Si or Ge aren't listed.", "stablest_charge_at_mid-gap": {"r²SCAN": "+1", "r²SCAN+rVV10": "+1", "PBEsol": "+1", "HSE06": "+1", "DD-PBE0": "+1"}, "its_mean_energy_of_solution_eV": {"from_its_crystal": {"r²SCAN": 0.46, "r²SCAN+rVV10": 0.17, "PBEsol": 0.46}, "from_the_free_atom": {"r²SCAN": -1.94, "r²SCAN+rVV10": -2.48, "PBEsol": -2.26, "HSE06": -1.66, "DD-PBE0": -1.72}}, "references'_moments_μB": {"the_free_atom": 1.0}, "mean_charge_levels_over_the_valence_edge_eV": {"r²SCAN": {"+3/+1": 1.16}, "r²SCAN+rVV10": {"+3/+1": 1.15}, "PBEsol": {"+3/+1": 0.98}, "HSE06": {"+3/+1": 1.78}, "DD-PBE0": {"+3/+1": 2.27}}, "methods_agree_on": {"the_stablest_charge": true, "the_sign_from_its_crystal": true, "the_sign_from_the_free_atom": true}, "by_charge": {"+1": {"mean_from_its_crystal_eV": {"r²SCAN": 0.46, "r²SCAN+rVV10": 0.17, "PBEsol": 0.46}, "mean_from_the_free_atom_eV": {"r²SCAN": -1.94, "r²SCAN+rVV10": -2.48, "PBEsol": -2.26, "HSE06": -1.66, "DD-PBE0": -1.72}, "r²SCAN_lowest_sites": {"cell 1": {"from_its_crystal_eV": 0.95, "charge_correction_in_that_eV": 0.12, "film's_bonds_changed": {"broken": {"Hf–O": 13, "Hf–N": 2, "Si–O": 1}, "made": {"Hf–O": 13, "Hf–N": 6, "Si–O": 1}}, "neighbours_Å": "O 2.32, O 2.63", "guest's_Bader_charge_e": 0.82, "cell's_moment_μB": 0, "highest_filled_level": {"over_the_film's_valence_edge_eV": 0.15, "share_on_the_guest": 0.44}, "atoms_within_3.6_Å_of_the_guest_xyz": "O 0.98 -0.74 1.96; O -1.59 -1.86 0.98; N 2.26 -0.76 -1.42; O -1.96 -0.26 -1.97; Si -1.55 1.27 -2.20; O 2.00 1.68 1.55; O -0.03 1.43 -2.74; Si 2.35 0.19 2.09; Hf -0.73 -1.61 2.76; O -1.67 2.60 -1.26; O -0.07 -2.85 -1.83; O -0.90 3.06 1.30; O -1.83 0.25 2.94; Hf 1.97 0.75 -2.77"}, "cell 2": {"charge_correction_in_that_eV": 0.15, "film's_bonds_changed": {"broken": {"Hf–O": 1}, "made": {"Hf–O": 1}}, "neighbours_Å": "O 2.25, O 2.28, O 2.37, Hf 3.11", "guest's_Bader_charge_e": 0.83, "cell's_moment_μB": 0, "atoms_within_3.6_Å_of_the_guest_xyz": "O 0.42 2.02 -0.90; O 0.15 1.59 1.62; O -1.59 0.69 -1.62; O -2.18 0.63 1.52; Si -0.86 2.16 -1.85; Si -1.13 1.27 2.57; Hf 1.59 -2.47 1.03; O 2.91 -0.97 0.58; O 2.73 1.71 -0.05; Si -2.00 -0.58 -2.62; Hf 1.32 3.08 0.80; N -1.88 -2.19 -1.96; O -3.11 -1.50 0.47; N -0.42 -0.83 -3.37; O 0.54 -2.09 2.75; Hf 3.21 -0.02 -1.42"}}}, "+3": {"mean_from_its_crystal_eV": {"r²SCAN": 1.61, "r²SCAN+rVV10": 1.31, "PBEsol": 1.54}, "mean_from_the_free_atom_eV": {"r²SCAN": -0.78, "r²SCAN+rVV10": -1.34, "PBEsol": -1.19, "HSE06": -0.85, "DD-PBE0": -0.97}, "r²SCAN_lowest_sites": {"cell 1": {"from_its_crystal_eV": 1.44, "charge_correction_in_that_eV": 0.91, "film's_bonds_changed": {"broken": {"Hf–O": 5, "Hf–N": 1}, "made": {"Hf–O": 5, "Hf–N": 1}}, "neighbours_Å": "O 2.07, N 2.16, O 2.16, N 2.17", "guest's_Bader_charge_e": 1.86, "cell's_moment_μB": 0}, "cell 2": {"charge_correction_in_that_eV": 1.06, "film's_bonds_changed": {"broken": {"Hf–O": 4, "Hf–N": 1}, "made": {"Hf–O": 4}}, "neighbours_Å": "O 2.00, N 2.10, N 2.16, O 2.52", "guest's_Bader_charge_e": 1.79, "cell's_moment_μB": 0, "atoms_within_3.6_Å_of_the_guest_xyz": "O -1.59 1.20 0.13; N 1.75 -0.97 0.62; N -0.04 0.34 -2.14; O -1.81 -1.69 -0.46; O -0.35 -2.24 1.78; O 0.41 -2.43 -1.56; Hf -1.11 -1.54 -2.59; Si -1.81 2.68 0.72; O 2.60 -0.34 -2.02; Si 1.46 0.20 -3.03; Si -0.20 2.05 -2.73; O -0.46 3.10 1.46; Hf 2.40 -2.49 -0.81; O 2.40 0.59 2.58; Hf 1.62 -1.73 2.70; Hf -0.61 -3.55 -0.02"}}}}, "charges_with_no_value": {"0": "In r²SCAN an electron lies in the film, away from the guest, in most or all of the cells."}, "doubts": ["Some of these results are doubtful; see the notes after them."], "notes_on_the_results": {"doubts": ["At charge +1 in cell 1, the film ends 0.41 eV lower in r²SCAN once the guest is taken out again, and that gain isn't counted.", "At charge +2 in cell 1, the film ends 0.41 eV lower in r²SCAN once the guest is taken out again, and that gain isn't counted."]}, "run_times": ["the guest's starting places, by geometry alone, 2 runs: 10 to 11 s each on 4 vCPUs (AMD EPYC 9755).", "relaxations with a learned potential, and not DFT, 16 runs (111 atoms): 6 to 43 s each on one shared H100.", "relaxations at each charge, in r²SCAN at the searches' cutoff, in our DFT code, 2 runs (111 atoms): 95 s each on one H100.", "single points in r²SCAN, then r²SCAN+rVV10, then PBEsol, with the search for lower states, in our DFT code, 10 runs (110 to 111 atoms): 100 to 678 s each on 8 vCPUs (AMD EPYC, AMD EPYC 9755).", "single points in HSE06, then DD-PBE0, with the search for lower states, in our DFT code, 2 runs (110 atoms): 17 to 23 s each on one H200.", "relaxations at each charge, in r²SCAN at the searches' cutoff, in our DFT code (111 atoms): 481 s on 4 vCPUs (AMD EPYC 9755).", "single points in HSE06, then DD-PBE0, with the search for lower states, in our DFT code, 8 runs (111 atoms): 17 to 40 s each on one H100.", "relaxations of the film with the guest taken out, in r²SCAN at the searches' cutoff, in our DFT code, 2 runs (110 atoms): 506 to 776 s each on 4 vCPUs (AMD EPYC 9755).", "single points in r²SCAN, with the search for lower states, in our DFT code, 2 runs (110 atoms): 283 to 490 s each on 8 vCPUs (AMD EPYC 9755).", "the free atom in r²SCAN, in our DFT code (1 atoms): 252 s on 8 vCPUs (AMD EPYC).", "the free atom in r²SCAN+rVV10, in our DFT code (1 atoms): 210 s on 8 vCPUs (AMD EPYC).", "the free atom in PBEsol, in our DFT code (1 atoms): 164 s on 8 vCPUs (AMD EPYC).", "the free atom in HSE06, in our DFT code (1 atoms): 143 s on 8 vCPUs (AMD EPYC).", "the free atom in DD-PBE0, in our DFT code (1 atoms): 972 s on 8 vCPUs (Intel Xeon).", "the guest's own crystal, relaxed in r²SCAN, in our DFT code (1 atoms): 46 s on 8 vCPUs (AMD EPYC).", "the guest's own crystal, relaxed in r²SCAN+rVV10, in our DFT code (1 atoms): 32 s on 8 vCPUs (AMD EPYC).", "the guest's own crystal, relaxed in PBEsol, in our DFT code (1 atoms): 26 s on 8 vCPUs (AMD EPYC)."]}